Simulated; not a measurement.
{"conductor": "RhAl (CsCl type)", "space_group": "Pm-3m (221)", "shape": "a free-standing (110) film", "atoms_in_the_bare_cut's_repeat": "Al24Rh24", "nominal_thickness_nm_at_r²SCAN's_lattice": 5.05, "series": ["The (110) films of RhAl (CsCl type)"], "about": "The ballistic conductance counts the channels that are open along the current, with the atoms at rest. It's the most that this perfect periodic structure could pass, with ideal contacts, and isn't a resistivity: a real line conducts far less once it's longer than a mean free path, and roughness can scatter its surface's states most.", "method": "Plane-wave PAW DFT in VASP, in r²SCAN, PBEsol, RPBE and PBEsol+SOC, at 450 eV, with the datasets Al and Rh_pv, about 15 Å of vacuum and no dipole correction. The structure is r²SCAN's, and in PBEsol and RPBE it's scaled evenly to that method's own bulk volume, without being relaxed again. PBEsol+SOC adds spin–orbit coupling to PBEsol's converged potential, without further self-consistency. The self-consistent run, which gives the work function, has a Gaussian smearing of 0.06 eV, and k-points that span 60 Å or more. In its fixed potential we took the bands and their slopes at 176 k-points in r²SCAN. Our own script then continued each level linearly across its cell of that mesh, found the chemical potential at 300 K, and averaged the number of open channels over the electrons' energies. The bulk's values are calculated likewise, along the same direction. The nominal thickness is that of a layer that holds the conductor's atoms at the bulk's mean volume for an atom. The excess energy is at 0 K, over as much of the bulk crystal as its atoms make. 1 fΩ m² is 10⁻¹⁵ Ω m², and one quantum is 77.5 µS.", "structure_found_by": "It's a flat cut through the crystal. It keeps r²SCAN's bulk lattice along its plane, in the shortest repeat. PBEsol relaxed all its atoms, both as cut and from a shaken start with no symmetry. The shaken one ended no lower, to within 13 meV, so r²SCAN then relaxed the other. Longer repeats and other packings weren't searched, so it needn't be the lowest form, and a real film might reconstruct or break up. r²SCAN's relaxation has 0.1 eV of smearing, and k-points that span 40 Å or more. With those it also tried a start with parallel moments and one with mixed signs. No moment of 0.1 μB stayed that lowers the cell by 3 meV, so the final runs start with no spin.", "tests": "Our sums gave free electrons' exact conductance within 1% in one, two and three dimensions, but they can miscount at a node or a small gap, usually upwards, unless the mesh there is very fine. Several metals' bulk conductances are within about 1% of those that a second code, our DFT code, gave by another method, and CoSi's and CuAl2's within 3%. A finer mesh moved most tested bulks' by at most about 1%. In seven films, of Cu, Ru, Mo, NiAl, MoP, CoSi and NbAs, a cutoff of 600 eV, 5 Å more vacuum, denser k-points or a finer mesh for the bands moved r²SCAN's conductance by at most 1.1%, its excess energy by 0.4% and its work function by 0.03 eV (0.7%). ", "lab_check": "The conductance hasn't been checked against measurements. The work functions missed our check, on 24 clean faces of ten elements, in films of 1.5 nm or more, against Derry, Kern and Worth's recommended values (as arXiv:1902.07811 quotes them). On average r²SCAN's were 0.28 eV (5.9%) off, PBEsol's 0.20 eV (4.2%) and RPBE's 0.41 eV (8.7%), mostly too low, where our mark was 5%. Their changes between faces were 38 to 43% off, against a mark of 35%, though about 89% had the right sign.", "results": {"r²SCAN": {"ballistic_conductance_along": {"[001]": {"in_quanta_of_2e2_over_h_per_nm_of_width": 30.6, "per_area_of_the_cross_section_per_fOhm_m2": 0.47, "the_bulk's_per_fOhm_m2": 0.469, "over_the_bulk's": 1.0, "quanta_with_the_chemical_potential_shifted_by_eV": {"-0.2": 27.0, "-0.1": 29.0, "+0.1": 33.2, "+0.2": 38.3}, "conductivity_over_the_bulk's_if_all_states_had_one_lifetime": 0.874}, "[1-10]": {"in_quanta_of_2e2_over_h_per_nm_of_width": 24.1, "per_area_of_the_cross_section_per_fOhm_m2": 0.37, "the_bulk's_per_fOhm_m2": 0.412, "over_the_bulk's": 0.9, "quanta_with_the_chemical_potential_shifted_by_eV": {"-0.2": 22.2, "-0.1": 22.9, "+0.1": 25.9, "+0.2": 29.8}, "conductivity_over_the_bulk's_if_all_states_had_one_lifetime": 0.781}}, "density_of_states_at_the_chemical_potential_per_eV_and_atom_of_the_conductor": 0.233, "the_bulk's_density_of_states": 0.217, "work_function_eV": 4.94, "excess_energy_eV_per_atom": 0.064, "excess_energy_per_nominal_surface_J_m2": 1.96}, "PBEsol": {"lengths_scaled_by": 0.9982, "ballistic_conductance_along": {"[001]": {"in_quanta_of_2e2_over_h_per_nm_of_width": 31.5, "per_area_of_the_cross_section_per_fOhm_m2": 0.484, "the_bulk's_per_fOhm_m2": 0.482, "over_the_bulk's": 1.0, "quanta_with_the_chemical_potential_shifted_by_eV": {"-0.2": 27.7, "-0.1": 29.5, "+0.1": 34.1, "+0.2": 40.2}, "conductivity_over_the_bulk's_if_all_states_had_one_lifetime": 0.874}, "[1-10]": {"in_quanta_of_2e2_over_h_per_nm_of_width": 24.7, "per_area_of_the_cross_section_per_fOhm_m2": 0.379, "the_bulk's_per_fOhm_m2": 0.423, "over_the_bulk's": 0.896, "quanta_with_the_chemical_potential_shifted_by_eV": {"-0.2": 22.4, "-0.1": 23.0, "+0.1": 27.0, "+0.2": 31.9}, "conductivity_over_the_bulk's_if_all_states_had_one_lifetime": 0.774}}, "density_of_states_at_the_chemical_potential_per_eV_and_atom_of_the_conductor": 0.248, "the_bulk's_density_of_states": 0.233, "work_function_eV": 4.99, "excess_energy_eV_per_atom": 0.065, "excess_energy_per_nominal_surface_J_m2": 2.01}, "RPBE": {"lengths_scaled_by": 1.0138, "ballistic_conductance_along": {"[001]": {"in_quanta_of_2e2_over_h_per_nm_of_width": 31.7, "per_area_of_the_cross_section_per_fOhm_m2": 0.479, "the_bulk's_per_fOhm_m2": 0.479, "over_the_bulk's": 1.0, "quanta_with_the_chemical_potential_shifted_by_eV": {"-0.2": 27.2, "-0.1": 29.2, "+0.1": 34.9, "+0.2": 42.5}, "conductivity_over_the_bulk's_if_all_states_had_one_lifetime": 0.87}, "[1-10]": {"in_quanta_of_2e2_over_h_per_nm_of_width": 24.9, "per_area_of_the_cross_section_per_fOhm_m2": 0.376, "the_bulk's_per_fOhm_m2": 0.42, "over_the_bulk's": 0.897, "quanta_with_the_chemical_potential_shifted_by_eV": {"-0.2": 22.4, "-0.1": 23.0, "+0.1": 27.8, "+0.2": 33.0}, "conductivity_over_the_bulk's_if_all_states_had_one_lifetime": 0.771}}, "density_of_states_at_the_chemical_potential_per_eV_and_atom_of_the_conductor": 0.271, "the_bulk's_density_of_states": 0.254, "work_function_eV": 4.75, "excess_energy_eV_per_atom": 0.053, "excess_energy_per_nominal_surface_J_m2": 1.59}, "PBEsol+SOC": {"lengths_scaled_by": 0.9982, "ballistic_conductance_along": {"[001]": {"in_quanta_of_2e2_over_h_per_nm_of_width": 31.2, "per_area_of_the_cross_section_per_fOhm_m2": 0.479, "the_bulk's_per_fOhm_m2": 0.478, "over_the_bulk's": 1.0, "quanta_with_the_chemical_potential_shifted_by_eV": {"-0.2": 27.1, "-0.1": 29.1, "+0.1": 33.9, "+0.2": 39.7}, "conductivity_over_the_bulk's_if_all_states_had_one_lifetime": 0.866}, "[1-10]": {"in_quanta_of_2e2_over_h_per_nm_of_width": 24.4, "per_area_of_the_cross_section_per_fOhm_m2": 0.374, "the_bulk's_per_fOhm_m2": 0.422, "over_the_bulk's": 0.888, "quanta_with_the_chemical_potential_shifted_by_eV": {"-0.2": 22.4, "-0.1": 22.8, "+0.1": 26.8, "+0.2": 31.5}, "conductivity_over_the_bulk's_if_all_states_had_one_lifetime": 0.745}}, "density_of_states_at_the_chemical_potential_per_eV_and_atom_of_the_conductor": 0.25, "the_bulk's_density_of_states": 0.234}}, "agreement_on_the_conductance_per_area": {"[001]": {"range_across_methods_as_percent_of_their_mean": 3, "it_is": "within 3% of the bulk's in at least one method"}, "[1-10]": {"range_across_methods_as_percent_of_their_mean": 2, "it_is": "below the bulk's in every method"}}, "inside_the_film": {"about": "In r²SCAN. The shares of the conductance along [001] weigh each state by its projections on the atoms' spheres, which favour d orbitals.", "layers": 24, "spacings_of_the_top_layers_in_the_bulk_and_here_A": [[2.105, 2.109], [2.105, 2.1], [2.105, 2.103]], "percent_of_the_conductance_by_layer_from_the_top": [["AlRh", 7.4], ["AlRh", 4.7], ["AlRh", 3.8], ["AlRh", 3.5], ["AlRh", 3.6], ["AlRh", 3.7], ["AlRh", 3.8], ["AlRh", 4.0], ["AlRh", 3.8], ["AlRh", 3.9], ["AlRh", 3.9], ["AlRh", 3.9], ["AlRh", 3.9], ["AlRh", 3.9], ["AlRh", 3.9], ["AlRh", 3.8], ["AlRh", 4.0], ["AlRh", 3.8], ["AlRh", 3.7], ["AlRh", 3.6], ["AlRh", 3.5], ["AlRh", 3.8], ["AlRh", 4.7], ["AlRh", 7.4]], "surface_states": {"about": "States with over three quarters of their weight within 5 Å of the outermost atoms. We haven't tested which of them are topological.", "percent_of_the_conductance": 12, "percent_of_the_atoms_that_lie_there": 25}}, "structure_in_r²SCAN": {"repeat_A": [[2.9774, 0.0, 0.0], [0.0, 4.2107, 0.0]], "currents'_directions": {"[001]": [1.0, 0.0, 0.0], "[1-10]": [0.0, 1.0, 0.0]}, "atoms_A": [["Al", 1.489, 0.0, 7.405], ["Rh", 0.0, 2.105, 7.583], ["Al", 1.489, 2.105, 9.562], ["Rh", 0.0, 0.0, 9.644], ["Al", 1.489, 0.0, 11.689], ["Rh", 0.0, 2.105, 11.718], ["Al", 1.489, 2.105, 13.796], ["Rh", 0.0, 0.0, 13.817], ["Al", 1.489, 0.0, 15.907], ["Rh", 0.0, 2.105, 15.912], ["Al", 1.489, 2.105, 18.013], ["Rh", 0.0, 0.0, 18.014], ["Al", 1.489, 0.0, 20.118], ["Rh", 0.0, 2.105, 20.121], ["Al", 1.489, 2.105, 22.225], ["Rh", 0.0, 0.0, 22.226], ["Al", 1.489, 0.0, 24.331], ["Rh", 0.0, 2.105, 24.331], ["Al", 1.489, 2.105, 26.436], ["Rh", 0.0, 0.0, 26.437], ["Al", 1.489, 0.0, 28.542], ["Rh", 0.0, 2.105, 28.542], ["Al", 1.489, 2.105, 30.648], ["Rh", 0.0, 0.0, 30.647], ["Al", 1.489, 0.0, 32.752], ["Rh", 0.0, 2.105, 32.753], ["Al", 1.489, 2.105, 34.858], ["Rh", 0.0, 0.0, 34.858], ["Al", 1.489, 0.0, 36.964], ["Rh", 0.0, 2.105, 36.963], ["Al", 1.489, 2.105, 39.069], ["Rh", 0.0, 0.0, 39.069], ["Al", 1.489, 0.0, 41.175], ["Rh", 0.0, 2.105, 41.174], ["Al", 1.489, 2.105, 43.282], ["Rh", 0.0, 0.0, 43.279], ["Al", 1.489, 0.0, 45.387], ["Rh", 0.0, 2.105, 45.386], ["Al", 1.489, 2.105, 47.493], ["Rh", 0.0, 0.0, 47.488], ["Al", 1.489, 0.0, 49.604], ["Rh", 0.0, 2.105, 49.583], ["Al", 1.489, 2.105, 51.711], ["Rh", 0.0, 0.0, 51.682], ["Al", 1.489, 0.0, 53.838], ["Rh", 0.0, 2.105, 53.756], ["Al", 1.489, 2.105, 55.995], ["Rh", 0.0, 0.0, 55.817]]}, "run_times": ["r²SCAN relaxation of a bulk crystal, in VASP, 2 runs (2 atoms): 19 to 41 s each on 16 vCPUs (AMD EPYC, Intel Xeon).", "r²SCAN bands of a bulk crystal, in VASP (2 atoms): 330 s on 16 vCPUs (AMD EPYC).", "PBEsol relaxation of a bulk crystal, in VASP, 2 runs (2 atoms): 8 to 13 s each on 16 vCPUs (AMD EPYC).", "PBEsol bands of a bulk crystal, in VASP (2 atoms): 99 s on 16 vCPUs (AMD EPYC).", "RPBE relaxation of a bulk crystal, in VASP, 2 runs (2 atoms): 7 to 17 s each on 16 vCPUs (Intel Xeon).", "RPBE bands of a bulk crystal, in VASP (2 atoms): 109 s on 16 vCPUs (AMD EPYC).", "PBEsol bands with spin–orbit coupling of a bulk crystal, in VASP (2 atoms): 433 s on 16 vCPUs (AMD EPYC).", "PBEsol relaxation of a film, in VASP, 2 runs (48 atoms): 2,276 to 6,524 s each on 32 vCPUs (AMD EPYC).", "r²SCAN relaxation of a film, in VASP (48 atoms): 2,342 s on 32 vCPUs (Intel Xeon).", "r²SCAN single point of a film, in VASP, 2 runs (48 atoms): 6,267 to 36,501 s each on 32 vCPUs (AMD EPYC, Intel Xeon).", "r²SCAN bands of a film, in VASP (48 atoms): 18,080 s on 32 vCPUs (AMD EPYC).", "r²SCAN single point of a bulk crystal, in VASP (2 atoms): 133 s on 16 vCPUs (Intel Xeon).", "PBEsol bands of a film, in VASP (48 atoms): 13,085 s on 32 vCPUs (AMD EPYC).", "PBEsol single point of a bulk crystal, in VASP (2 atoms): 116 s on 16 vCPUs (Intel Xeon).", "RPBE bands of a film, in VASP (48 atoms): 7,067 s on 32 vCPUs (AMD EPYC).", "RPBE single point of a bulk crystal, in VASP (2 atoms): 53 s on 16 vCPUs (Intel Xeon).", "PBEsol bands with spin–orbit coupling of a film, in VASP (48 atoms): 28,286 s on 32 vCPUs (AMD EPYC)."]}